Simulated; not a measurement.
{"formula": "C11H15N3O3", "space_group": "P-1", "property": "Bader charges", "method": {"name": "r²SCAN+rVV10, with Bader's analysis of the density", "program": "our DFT code", "known_error": "In our tests on over 100 crystals, our DFT code's and VASP's mean charges of an element differed by 0.01 e in the median, and by about 0.3 e at most, in perchlorates, where our DFT code's match a calculation with all the electrons."}, "notes": ["Sites are numbered by element in the order of the structure's list, and are given only where an element's atoms differ by 0.05 e or more.", "A Bader charge is not an oxidation state: in a salt it's usually smaller, and in an alloy it also counts how the atoms share the space.", "Our own script averages the atoms' charges, and gives any maximum of the density on a bond between two like atoms of a non-metal or metalloid to those atoms.", "The remaining notes are on the crystal's structure and ground state.", "In a crystal of molecules, the gap in r²SCAN+rVV10 was typically 35 to 45% narrower than by G₀W₀ in our tests."], "structure": {"cell": {"a": 6.797, "b": 7.472, "c": 12.795, "alpha": 89.12, "beta": 74.72, "gamma": 64.46}, "sites": [["C", "2i", 0.0953, 0.1255, 0.1424], ["C", "2i", 0.1354, 0.2529, 0.6856], ["C", "2i", 0.1514, 0.1988, 0.4976], ["C", "2i", 0.2322, 0.0491, 0.6937], ["C", "2i", 0.2397, 0.2675, 0.9871], ["C", "2i", 0.2505, 0.989, 0.5063], ["C", "2i", 0.2908, 0.9155, 0.604], ["C", "2i", 0.303, 0.8611, 0.413], ["C", "2i", 0.3926, 0.3583, 0.9322], ["C", "2i", 0.3919, 0.238, 0.143], ["C", "2i", 0.3931, 0.6966, 0.6122], ["H", "2i", 0.0215, 0.4746, 0.5881], ["H", "2i", 0.0653, 0.7535, 0.8101], ["H", "2i", 0.0622, 0.0452, 0.0841], ["H", "2i", 0.0925, 0.331, 0.8365], ["H", "2i", 0.1722, 0.0253, 0.1982], ["H", "2i", 0.2603, -0.0014, 0.7703], ["H", "2i", 0.2683, 0.6405, 0.6129], ["H", "2i", 0.3108, 0.5162, 0.9643], ["H", "2i", 0.3658, 0.3926, 0.1453], ["H", "2i", 0.3423, 0.2067, 0.2267], ["H", "2i", 0.4165, 0.3474, 0.8446], ["H", "2i", 0.447, 0.6611, 0.6858], ["H", "2i", 0.4282, 0.8612, 0.8951], ["H", "2i", 0.4414, 0.7118, 0.0526], ["H", "2i", 0.4597, 0.3845, 0.4577], ["O", "2i", 0.0713, 0.3922, 0.7649], ["O", "2i", 0.1087, 0.2754, 0.4139], ["O", "2i", 0.1023, 0.2515, 0.9428], ["N", "2i", 0.1029, 0.3203, 0.5903], ["N", "2i", 0.2494, 0.2063, 0.0849], ["N", "2i", 0.3438, 0.7568, 0.336]], "relaxed_in": "r²SCAN+rVV10", "starting_structure": "a measured one from the Crystallography Open Database"}, "values": {"mean_charges_e": {"C": 0.52, "H": 0.13, "O": -1.25, "N": -1.32}, "charges_of_unlike_sites_e": {"C1": 0.32, "C2": 1.22, "C3": 1.42, "C4": 0.04, "C5": 1.47, "C6": 0.1, "C7": 0.02, "C8": 0.91, "C9": -0.06, "C10": 0.32, "C11": -0.01, "H1": 0.54, "H2": 0.05, "H3": 0.06, "H4": 0.66, "H5": 0.07, "H6": 0.07, "H7": 0.07, "H8": 0.07, "H9": 0.05, "H10": 0.1, "H11": 0.1, "H12": 0.04, "H13": 0.02, "H14": 0.04, "H15": 0.04, "N1": -1.37, "N2": -1.29, "N3": -1.31}, "mean_basin_volumes_Å3": {"C": 8.5, "H": 5.8, "O": 17.0, "N": 15.7}}, "ground_state": {"method": "r²SCAN+rVV10", "program": "our DFT code", "energy_above_hull_meV_per_atom": 161, "magnetic_order": "none"}, "notes_on_the_results": {"notes": ["The remaining notes are on the crystal's structure and ground state.", "Its volume ends 7% smaller than in the measured structure from which it began. The calculation leaves out thermal and zero-point expansion."]}, "run_times": {"this_property": ["Our DFT code, r²SCAN+rVV10 single point with Bader charges (64 atoms, 90 k-points): 19 s on 16 vCPUs (AMD EPYC)."]}}